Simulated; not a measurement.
{"material": "Nb₃Os on 3C-SiC(110)", "family": "contacts to silicon carbide", "design": {"semiconductor": "3C-SiC", "face": "(110)", "contact": "Nb3Os"}, "name": "Nb₃Os on 3C-SiC(110)", "semiconductor": "3C-SiC", "semiconductor_face": "(110)", "contact": "Nb3Os", "contact_structure": "relaxed from COD 1523064", "contact_space_group": "Pm-3n", "spin": "none, so any magnetic order is left out", "terminating_element": null, "segregated_element": null, "method": "Periodic cells of alternating semiconductor and contact, each with two interfaces and its own orientation of the contact, which takes the strain. The learned potential PET-MAD chose each cell's endings and arrangement. Our DFT code then relaxed all but the semiconductor's middle in r²SCAN (PAW, 480 eV). A barrier joins r²SCAN's Fermi level to the bulk's HSE06 band edges through the electrostatic potential in that middle, with spin–orbit coupling in the valence edge. It and the interface energy are means of the cell's two interfaces. The interface energy is against the bulk semiconductor and the strained contact, whose strain energy is the learned potential's, at the chemical potentials given, which are in the middle of any range that is left free, and against the pure element for any added atoms. That with no reservoir has each cell at the potentials that favour it least, of those that the two crystals allow. A relaxation has settled once its forces are under 0.12 eV/Å and the next step promises under 0.03 eV, or once they are under 0.35 eV/Å and two steps have gained under 0.03 eV.", "check_against_measurements": {"summary": "This method failed its comparison with measurements on such contacts. Against 8 published barriers of cleanly laid or reacted contacts on bare 6H-SiC, it was 0.39 eV off (root mean square), and 0.18 eV too high on average. Seven more, on oxygen-covered 3C-SiC, were 0.71 eV too low. Over all 15, the difference between two contacts was 0.51 eV off, which is worse than the 0.41 eV of predicting none, and had the right sign in only 12 of 23 pairs that differ by 0.2 eV or more. Most compounds, and interface energies, are unchecked. The calculated gaps are 0.11 to 0.14 eV under the measured ones in Hara's thesis (Kyoto University). So these values are this method's, and aren't known to be a real contact's.", "properties": {}}, "notes": ["with one cell, the barrier is that of the arrangement found, and another search could give a different one", "every interface is clean and at 0 K; the search lets the outer 3 to 4 Å of each crystal mix, which for a reactive metal can take up most or all of the contact, as that may be only 11 Å thick", "the search is short and can miss the lowest arrangement, and the barriers have no image lowering or band bending", "the k-mesh is shifted to leave out the zone's centre, so states at a band's very edge aren't sampled; a negative barrier means that the Fermi level lies in the band, and its size is rough", "VASP supplied the band edges' small steps from the k-mesh to the true extrema, and the spin–orbit shift"], "electron_barrier_eV": 0.32, "hole_barrier_eV": 1.9, "hse06_band_gap_eV": 2.22, "interface_energy_J_per_m2": 1.7, "interface_energy_with_no_reservoir_J_per_m2": 2.02, "values_are": "means over the cells", "cells_without_a_result": 0, "barrier_standard_error_eV": 0.27, "barrier_standard_error_is": "from the 0.27 eV by which such a contact's cells usually scatter", "chemical_potentials_against_the_elements_eV": {"Si": -0.36, "C": -0.36, "Nb": -0.2, "Os": -0.61}, "cells": [{"contact_face": "(110)", "contact_strains_percent": [3.6, 3.6], "area_angstrom2": 40.2, "formula": "C47Nb24Os6Si46", "electron_barrier_eV": 0.32, "hole_barrier_eV": 1.9, "interface_energy_J_per_m2": 1.7, "k_mesh": [6, 4, 1], "largest_force_eV_per_angstrom": 0.05, "relaxation_settled": true, "thickest_mixed_layer_angstrom": 0.0, "contact_atoms": 30, "contact_atoms_over_3.6_angstrom_from_the_semiconductors": 18, "structure_from_the_learned_potential": {"lattice_angstrom": [[3.079, 4.354, 0.0], [-6.157, 4.354, 0.0], [2.994, -2.301, 37.01]], "species": ["Os", "Os", "Nb", "Nb", "Nb", "Nb", "Nb", "Nb", "C", "C", "C", "Si", "Si", "C", "Si", "C", "Si", "C", "Si", "Si", "C", "Si", "C", "Si", "C", "C", "C", "Si", "C", "Si", "Si", "Si", "C", "Si", "C", "Si", "C", "Si", "C", "Si", "C", "Si", "C", "Si", "C", "Si", "C", "Si", "C", "Si", "C", "Si", "C", "Si", "C", "Si", "C", "Si", "C", "Si", "C", "Si", "C", "Si", "C", "Si", "C", "Si", "C", "Si", "C", "Si", "C", "Si", "C", "Si", "C", "Si", "C", "Si", "Si", "Si", "C", "C", "C", "C", "Si", "C", "C", "Si", "Si", "Si", "C", "Si", "Si", "C", "C", "Si", "C", "Si", "C", "Nb", "Nb", "Nb", "Nb", "Nb", "Nb", "Os", "Os", "Nb", "Nb", "Nb", "Nb", "Nb", "Nb", "Os", "Os", "Nb", "Nb", "Nb", "Nb", "Nb", "Nb"], "cartesian_positions_angstrom": [[-2.259, 4.611, -15.064], [2.297, 4.671, -15.02], [0.059, 2.974, -13.992], [0.005, 6.369, -13.978], [-3.113, 6.775, -13.566], [-4.627, 4.574, -13.317], [-1.6, 4.321, -12.45], [1.656, 5.091, -12.223], [-3.262, 3.441, -11.677], [0.164, 3.471, -11.64], [-3.101, 7.736, -11.526], [1.468, 2.191, -11.516], [-1.554, 6.666, -11.482], [-1.553, 5.425, -10.039], [-3.114, 4.364, -10.019], [1.551, 5.402, -10.002], [0.02, 4.365, -9.983], [-4.617, 5.472, -9.956], [0.011, 0.03, -9.936], [-1.539, 2.164, -8.525], [-3.083, 3.258, -8.504], [-1.541, 6.522, -8.467], [-0.01, 3.258, -8.472], [1.543, 2.198, -8.431], [-3.063, 7.61, -8.44], [-1.541, 1.094, -6.945], [-1.54, 5.435, -6.938], [-3.08, 4.348, -6.936], [-4.614, 5.444, -6.918], [0.002, 4.354, -6.928], [0.001, 0.009, -6.911], [-1.54, 6.53, -5.388], [-3.079, 3.263, -5.398], [-4.616, 6.532, -5.378], [-3.078, 7.62, -5.385], [-1.539, 2.175, -5.394], [0.001, 3.265, -5.393], [-3.079, 4.354, -3.848], [-1.539, 5.442, -3.848], [-6.157, 4.354, -3.848], [-4.618, 5.442, -3.848], [0.0, 4.354, -3.848], [-1.539, 1.088, -3.848], [-1.539, 6.531, -2.309], [-3.079, 3.265, -2.309], [-4.618, 6.531, -2.309], [-3.079, 7.619, -2.309], [-1.539, 2.177, -2.309], [0.0, 3.265, -2.309], [-3.079, 4.354, -0.77], [-1.539, 5.442, -0.77], [-6.157, 4.354, -0.77], [-4.618, 5.442, -0.77], [0.0, 4.354, -0.77], [-1.539, 1.088, -0.77], [-1.539, 6.531, 0.77], [-3.079, 3.265, 0.77], [-4.618, 6.531, 0.77], [-3.079, 7.619, 0.77], [-1.539, 2.177, 0.77], [0.0, 3.265, 0.77], [-3.079, 4.354, 2.309], [-1.539, 5.442, 2.309], [-6.157, 4.354, 2.309], [-4.618, 5.442, 2.309], [0.0, 4.354, 2.309], [-1.539, 1.088, 2.309], [-1.539, 6.531, 3.848], [-3.079, 3.265, 3.848], [-4.618, 6.531, 3.848], [-3.079, 7.619, 3.848], [-1.539, 2.177, 3.848], [0.0, 3.265, 3.848], [-3.078, 4.353, 5.392], [-1.538, 5.439, 5.391], [-6.156, 4.356, 5.378], [-4.617, 5.442, 5.386], [-0.001, 4.349, 5.398], [-1.54, 1.087, 5.391], [1.542, 2.18, 6.918], [-1.538, 6.524, 6.927], [-1.541, 2.173, 6.93], [-3.075, 7.618, 6.913], [-3.078, 3.259, 6.944], [-0.002, 3.263, 6.949], [-4.603, 5.426, 8.449], [-0.001, 0.02, 8.423], [-1.555, 1.072, 8.469], [-1.539, 5.436, 8.48], [-3.08, 4.339, 8.488], [-0.003, 4.328, 8.533], [-4.586, 6.532, 9.961], [-3.089, 7.657, 9.94], [-1.527, 2.168, 9.98], [-1.585, 6.565, 9.982], [0.012, 3.202, 10.016], [-3.039, 3.278, 10.082], [2.99, 4.318, 11.523], [-4.526, 5.551, 11.569], [-2.715, 4.561, 11.591], [-1.433, 1.254, 11.634], [-0.364, 6.23, 12.221], [0.057, 2.793, 12.232], [-3.204, 6.698, 13.378], [-4.637, 4.465, 13.492], [1.48, 5.076, 13.891], [-1.634, 3.991, 13.998], [-0.817, 6.626, 14.986], [0.702, 2.36, 14.988], [-3.059, 5.025, 15.938], [-3.177, 8.351, 15.927], [-0.041, 4.51, 16.66], [-1.585, 2.327, 16.662], [-4.7, 6.169, 17.579], [-1.555, 7.21, 17.589], [-2.361, 4.501, 18.49], [2.257, 4.511, 18.481], [-0.024, 2.852, 19.371], [-0.1, 6.154, 19.401], [-3.127, 6.681, 20.317], [-4.669, 4.51, 20.307], [-1.664, 3.958, 21.052], [1.56, 5.02, 21.059]]}, "structure_relaxed_in_r2scan": {"lattice_angstrom": [[3.079, 4.354, 0.0], [-6.157, 4.354, 0.0], [2.998, -2.295, 37.014]], "species": ["Os", "Os", "Nb", "Nb", "Nb", "Nb", "Nb", "Nb", "C", "C", "C", "Si", "Si", "C", "Si", "C", "Si", "C", "Si", "Si", "C", "Si", "C", "Si", "C", "C", "C", "Si", "C", "Si", "Si", "Si", "C", "Si", "C", "Si", "C", "Si", "C", "Si", "C", "Si", "C", "Si", "C", "Si", "C", "Si", "C", "Si", "C", "Si", "C", "Si", "C", "Si", "C", "Si", "C", "Si", "C", "Si", "C", "Si", "C", "Si", "C", "Si", "C", "Si", "C", "Si", "C", "Si", "C", "Si", "C", "Si", "C", "Si", "Si", "Si", "C", "C", "C", "C", "Si", "C", "C", "Si", "Si", "Si", "C", "Si", "Si", "C", "C", "Si", "C", "Si", "C", "Nb", "Nb", "Nb", "Nb", "Nb", "Nb", "Os", "Os", "Nb", "Nb", "Nb", "Nb", "Nb", "Nb", "Os", "Os", "Nb", "Nb", "Nb", "Nb", "Nb", "Nb"], "cartesian_positions_angstrom": [[-2.28, 4.624, -15.046], [2.286, 4.66, -15.024], [0.018, 3.013, -14.018], [0.019, 6.37, -13.978], [-3.11, 6.754, -13.553], [-4.66, 4.571, -13.331], [-1.599, 4.326, -12.439], [1.628, 5.12, -12.239], [-3.265, 3.435, -11.697], [0.169, 3.467, -11.646], [-3.099, 7.766, -11.536], [1.469, 2.178, -11.523], [-1.569, 6.681, -11.488], [-1.551, 5.427, -10.045], [-3.118, 4.363, -10.026], [1.553, 5.401, -9.98], [0.034, 4.363, -9.99], [-4.619, 5.474, -9.949], [0.005, 0.033, -9.932], [-1.538, 2.167, -8.52], [-3.083, 3.258, -8.502], [-1.538, 6.522, -8.466], [-0.011, 3.259, -8.472], [1.544, 2.196, -8.431], [-3.059, 7.608, -8.438], [-1.541, 1.094, -6.941], [-1.537, 5.433, -6.937], [-3.082, 4.349, -6.938], [-4.615, 5.446, -6.912], [0.004, 4.353, -6.931], [0.002, 0.008, -6.913], [-1.54, 6.53, -5.39], [-3.078, 3.263, -5.396], [-4.616, 6.533, -5.378], [-3.078, 7.62, -5.383], [-1.539, 2.173, -5.396], [0.0, 3.265, -5.39], [-3.079, 4.354, -3.848], [-1.539, 5.442, -3.848], [-6.157, 4.354, -3.848], [-4.618, 5.442, -3.848], [0.0, 4.354, -3.848], [-1.539, 1.088, -3.848], [-1.539, 6.531, -2.309], [-3.079, 3.265, -2.309], [-4.618, 6.531, -2.309], [-3.079, 7.619, -2.309], [-1.539, 2.177, -2.309], [0.0, 3.265, -2.309], [-3.079, 4.354, -0.77], [-1.539, 5.442, -0.77], [-6.157, 4.354, -0.77], [-4.618, 5.442, -0.77], [0.0, 4.354, -0.77], [-1.539, 1.088, -0.77], [-1.539, 6.531, 0.77], [-3.079, 3.265, 0.77], [-4.618, 6.531, 0.77], [-3.079, 7.619, 0.77], [-1.539, 2.177, 0.77], [0.0, 3.265, 0.77], [-3.079, 4.354, 2.309], [-1.539, 5.442, 2.309], [-6.157, 4.354, 2.309], [-4.618, 5.442, 2.309], [0.0, 4.354, 2.309], [-1.539, 1.088, 2.309], [-1.539, 6.531, 3.848], [-3.079, 3.265, 3.848], [-4.618, 6.531, 3.848], [-3.079, 7.619, 3.848], [-1.539, 2.177, 3.848], [0.0, 3.265, 3.848], [-3.078, 4.353, 5.393], [-1.537, 5.439, 5.389], [-6.155, 4.355, 5.378], [-4.616, 5.442, 5.383], [0.001, 4.348, 5.399], [-1.539, 1.087, 5.391], [1.545, 2.18, 6.917], [-1.535, 6.526, 6.927], [-1.539, 2.175, 6.932], [-3.073, 7.62, 6.907], [-3.074, 3.26, 6.943], [-0.0, 3.263, 6.947], [-4.596, 5.426, 8.443], [0.004, 0.021, 8.42], [-1.552, 1.075, 8.47], [-1.532, 5.438, 8.478], [-3.072, 4.345, 8.486], [0.002, 4.328, 8.532], [-4.586, 6.533, 9.957], [-3.084, 7.654, 9.923], [-1.52, 2.166, 9.992], [-1.577, 6.566, 9.986], [0.019, 3.197, 10.009], [-3.036, 3.291, 10.09], [2.997, 4.278, 11.521], [-4.511, 5.555, 11.568], [-2.751, 4.553, 11.596], [-1.434, 1.204, 11.624], [-0.355, 6.243, 12.237], [0.031, 2.754, 12.236], [-3.228, 6.67, 13.392], [-4.657, 4.436, 13.488], [1.424, 5.072, 13.905], [-1.632, 3.997, 13.989], [-0.828, 6.654, 15.011], [0.683, 2.353, 14.988], [-3.084, 5.059, 15.927], [-3.21, 8.377, 15.895], [-0.057, 4.527, 16.692], [-1.598, 2.346, 16.692], [-4.685, 6.179, 17.605], [-1.597, 7.25, 17.601], [-2.371, 4.524, 18.485], [2.244, 4.535, 18.491], [-0.063, 2.895, 19.362], [-0.078, 6.174, 19.376], [-3.135, 6.704, 20.271], [-4.679, 4.524, 20.282], [-1.68, 3.988, 21.077], [1.552, 5.06, 21.079]]}}], "notes_on_the_results": {"notes": ["the search could add or remove atoms at the chemical potentials given, as if from a reservoir, and the interface energy includes what that gained; had the two crystals been their only source, with pure elements left over, the same cells would give 2.02 J/m², or less if those elements reacted in turn"]}, "run_times": ["structure search with the learned potential PET-MAD (123 atoms): 641 s on 16 vCPUs (AMD EPYC).", "r²SCAN relaxation in our DFT code (123 atoms): 128 s on 16 vCPUs (Intel Xeon).", "r²SCAN single point in our DFT code (123 atoms): 511 s on 16 vCPUs (Intel Xeon)."]}